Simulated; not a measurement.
{"formula": "Ta4GeB", "space_group": "P4/mcc", "property": "relaxed structure and formation energy", "method": {"name": "r²SCAN", "program": "dft", "known_error": "On alloys and other crystals with few anions or none in our tests, it missed measured formation enthalpies by 0.05 eV per atom and volumes by 1.5% on average. Its competing phases and elements may have used one too. Put on one zero, their energies agreed within 0.13 meV per atom in nine of ten, but about one magnetic run in fifty ended in another state."}, "notes": ["A learned potential took the relaxation's first steps, and DFT finished it. No distortion of lower symmetry was looked for, except any that an order of spins or orbitals brings, so the crystal may be unstable against one.", "The values with spin–orbit coupling rest on a further run, with no atom moved. All the others leave it out.", "The hull is built from a list of measured and predicted phases of these elements, in the same method. Most of those were relaxed by a learned potential and then loosely by DFT, which in a few left the potential's cell as it was.", "In our tests the cohesive energies of 22 transition metals missed by 0.4 eV per atom on average, and a compound carries its elements' errors in proportion.", "The states at the Fermi level are averaged over about 0.1 eV.", "The formation energy is relative to bcc Ta, diamond Ge and α-rhombohedral B.", "Our list of phases has no other structure of this formula, so none was compared."], "values": {"formation_energy_eV_per_atom": -0.524, "energy_above_hull_meV_per_atom": 25, "cohesive_energy_eV_per_atom": 7.51, "band_gap_eV": 0.0, "states_at_fermi_level_per_eV_per_atom": 0.35, "unenhanced_sommerfeld_coefficient_mJ_per_K2_per_mol_of_atoms": 0.83, "density_g_per_cm3": 14.77, "volume_Å3_per_atom": 15.13, "magnetic_order": "none", "formation_energy_with_spin_orbit_eV_per_atom": -0.533, "band_gap_with_spin_orbit_eV": 0.0, "states_at_fermi_level_with_spin_orbit_per_eV_per_atom": 0.38, "dimensions_of_bonding": 3, "is_polar": false, "nearest_neighbours_Å": {"Ta–B": 2.43, "Ge–Ge": 2.52}, "neighbours": {"Ta": "2 B at 2.43 Å (62° apart), 2 Ge at 2.72 Å and 11 Ta at 2.80 to 3.41 Å", "Ge": "2 Ge at 2.52 Å and 8 Ta at 2.72 Å", "B": "8 Ta at 2.43 Å [BTa₈ square antiprism]"}, "lowest_mixture_of_other_formulas": [{"formula": "Ta5GeB2", "space_group": "I4/mcm", "share_of_atoms": 0.667, "formation_energy_eV_per_atom": -0.659, "structure_is_from": "the Materials Project"}, {"formula": "Ta3Ge", "space_group": "P4_2/n", "share_of_atoms": 0.333, "formation_energy_eV_per_atom": -0.329, "structure_is_from": "the Materials Project"}], "energy_above_that_mixture_meV_per_atom": 25}, "structure": {"cell": {"a": 6.006, "c": 5.033}, "sites": [["Ta", "8m", 0.1838, 0.3568, 0], ["Ge", "2a", 0, 0, 0.25], ["B", "2c", 0.5, 0.5, 0.25]], "relaxed_in": "r²SCAN", "before_relaxation": {"source": "a calculated one from the Alexandria database", "space_group": "P4/mcc", "cell": {"a": 6.034, "c": 5.072}, "sites": [["Ta", "8m", 0.1843, 0.3571, 0], ["Ge", "2a", 0, 0, 0.25], ["B", "2c", 0.5, 0.5, 0.25]]}}, "notes_on_the_results": {"notes": ["The relaxed crystal is itself among the listed phases, one from Alexandria.", "No lower state came from starting with parallel spins."]}, "run_times": {"relaxation_and_ground_state": ["The learned potential PET-MAD, first guess at the structure, which DFT may not use (12 atoms): 9 s on 4 vCPUs (AMD EPYC).", "r²SCAN single point, 5 runs (12 atoms): from 9 s (48 k-points, spin-polarised) to 25 s (448 k-points) on 4 vCPUs (Intel Xeon), summing to 93 s.", "r²SCAN relaxation (12 atoms, 200 k-points, 7 steps): 25 s on 4 vCPUs (Intel Xeon Platinum 8124M).", "r²SCAN single point with band energies (12 atoms, 250 k-points, bands at 138 k-points): 15 s on 4 vCPUs (AMD EPYC 9R45).", "r²SCAN single point with density of states (12 atoms, 108 k-points, 864-point k-mesh for the density of states): 21 s on 4 vCPUs (Intel Xeon).", "r²SCAN+SOC single point with density of states (12 atoms, 108 k-points, 864-point k-mesh for the density of states): 39 s on 4 vCPUs (AMD EPYC 9R45).", "Together these used 13 vCPU-minutes."]}}